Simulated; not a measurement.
{"formula": "Y5Ag3", "space_group": "P4/mmm", "property": "a calculation that gave no result", "of": {"calculation": "magnetocrystalline anisotropy", "settings": {"functional": "r2SCAN", "self-consistent": false}}, "method": {"name": "magnetocrystalline anisotropy, for the crystal as relaxed in r²SCAN", "program": "dft"}, "notes": ["The remaining notes are on the crystal's structure and ground state.", "r²SCAN can give a metal moments that are too large, or that the real one lacks, and can choose the wrong order."], "caution": "The crystal's structure or ground state is in some doubt; see the notes after the results.", "structure": {"cell": {"a": 3.631, "c": 15.963}, "sites": [["Y", "1a", 0, 0, 0], ["Y", "2g", 0, 0, 0.2265], ["Y", "2h", 0.5, 0.5, 0.3865], ["Ag", "1b", 0, 0, 0.5], ["Ag", "2h", 0.5, 0.5, 0.1156]], "relaxed_in": "r²SCAN", "starting_structure": "a calculated one from the Alexandria database"}, "ground_state": {"method": "r²SCAN", "program": "dft", "energy_above_hull_meV_per_atom": 20, "magnetic_order": "antiferromagnetic", "kind_of_order_is_decided_in_this_method": false}, "notes_on_the_results": {"notes": ["The anisotropy is not settled, since the spins' response to spin–orbit coupling could not be solved.", "The remaining notes are on the crystal's structure and ground state.", "The magnetic order is undecided, since the lowest states are too close to rank with confidence."]}, "run_times": {"this_calculation": ["r²SCAN single point with force-theorem magnetic anisotropy, stopped by an error (16 atoms, 100 k-points, spin-polarised): 61 s on 16 vCPUs (Intel Xeon)."]}}